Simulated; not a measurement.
{"material": "amorphous Dy₀.₈Hf₀.₂O₁.₆ on monolayer WSe₂", "family": "amorphous insulators on monolayer channels", "design": {"channel": "WSe2", "host": "Dy", "guest": "Hf", "share": 0.2, "nitrogen": 0}, "what": "one cell of amorphous Dy₀.₈Hf₀.₂O₁.₆", "formula": "Dy32Hf8O64", "method": "Quenched from the melt with the learned potential PET-MAD, which also gave the vibrations, and relaxed with its cell in r²SCAN (our DFT code). The gap with vibrations is from one snapshot, so its difference from the gap at rest is noisy. A gap is at Γ. It passes over one filled level for every 20 anions, and up to as many empty ones that are spread over fewer than ten atoms. The optical permittivity is from r²SCAN in VASP.", "check_against_measurements": {"summary": "This method failed its check, against 20 barriers for holes by photoemission on MoS₂ and WS₂ of one or more layers. A change of insulator was 1.31 eV off (root mean square), where 0.5 was allowed and predicting no change gives 1.28. The values were 1.0 eV off, and the worst, one each of TiO₂ and ZnO, 2.5 eV. Three changes of channel on silica were 0.95 eV off, against 0.57. Six conduction edges by internal photoemission were from 0.4 eV too low to 1.4 eV too high. These figures are from before hydrogen was tethered to the anions in the melt. The channel's gap, which the barrier for electrons subtracts, is unchecked, as are the density, the permittivity and the bonds.", "properties": {}}, "known_limit": "Where our DFT code holds a lanthanide's 4f shell in the core, it uses pslibrary's PAW files with an added f projector. That projector was set by agreement with VASP, so a repeat in VASP isn't wholly independent.", "caveats": ["The learned potential treated Dy as Y. DFT has Dy with its 4f shell in the core, so the edges leave out any 4f levels.", "By our own rule, a cell is partly crystallised if its cations' strongest Bragg peak is over half a perfect crystal's. Glassy ones have 0.15 to 0.4 of it, and some lie between.", "The hybrid's gaps of these glasses can miss those of real films by about 2 eV either way. Silica's is 9.9 eV against a measured 8.9 (Afanas'ev and Stesmans, 2000)."], "quench_ps": 13.8, "partly_crystallised": false, "density_g_cm3": 8.324, "optical_permittivity_zz": 3.872, "gap_ev": {"r2scan": 3.542, "hse06": 4.571, "dielectric_dependent_pbe0": 5.383, "dielectric_dependent_pbe0_with_vibrations": 5.045}, "cations": {"Dy": {"anions_around": 6.188, "median_bond_angstrom": 2.274}, "Hf": {"anions_around": 6.0, "median_bond_angstrom": 2.091}}, "largest_force_left_ev_angstrom": 0.025, "structure_from_learned_potential": {"lattice_angstrom": [[11.55, 0.0, 0.0], [0.0, 11.55, 0.0], [0.0, 0.0, 11.55]], "sites_fractional": [["O", 0.989, 0.6408, 0.0707], ["O", 0.6816, 0.9525, 0.7844], ["O", 0.2113, 0.228, 0.1984], ["O", 0.4917, 0.7585, 0.7969], ["O", 0.4688, 0.6604, 0.2579], ["O", 0.5307, 0.8077, 0.5353], ["Hf", 0.575, 0.8585, 0.9058], ["Hf", 0.4108, 0.5205, 0.3479], ["Dy", 0.4605, 0.6411, 0.6155], ["O", 0.5478, 0.5494, 0.466], ["Dy", 0.7627, 0.2057, 0.0101], ["O", 0.643, 0.025, 0.5684], ["O", 0.2916, 0.1851, 0.9601], ["Dy", 0.7764, 0.4623, 0.2776], ["Dy", 0.3346, 0.8979, 0.7566], ["O", 0.6972, 0.3188, 0.3865], ["Dy", 0.0604, 0.9241, 0.6619], ["Hf", 0.7147, 0.1661, 0.4826], ["O", 0.3079, 0.588, 0.7121], ["O", 0.5557, 0.4775, 0.7198], ["Dy", 0.9796, 0.3959, 0.4776], ["Dy", 0.4762, 0.9831, 0.4581], ["Dy", 0.9965, 0.2772, 0.1816], ["O", 0.6084, 0.1432, 0.1213], ["O", 0.7947, 0.7711, 0.4655], ["O", 0.9997, 0.1657, 0.0117], ["Dy", 0.2604, 0.3758, 0.0625], ["O", 0.4069, 0.0541, 0.6405], ["O", 0.7365, 0.6485, 0.2351], ["O", 0.0357, 0.5039, 0.6233], ["Dy", 0.706, 0.85, 0.613], ["O", 0.2676, 0.1264, 0.4194], ["O", 0.6911, 0.6603, 0.6527], ["O", 0.9532, 0.0408, 0.7966], ["Hf", 0.1426, 0.1202, 0.9123], ["O", 0.3329, 0.9042, 0.3637], ["Dy", 0.2376, 0.1534, 0.6165], ["O", 0.894, 0.8236, 0.703], ["O", 0.3981, 0.024, 0.1391], ["Dy", 0.5702, 0.1032, 0.7283], ["O", 0.044, 0.9011, 0.4745], ["O", 0.256, 0.7912, 0.8884], ["O", 0.12, 0.2568, 0.7784], ["Dy", 0.5805, 0.5928, 0.1116], ["Dy", 0.3402, 0.6219, 0.8961], ["Dy", 0.5435, 0.2747, 0.2576], ["Dy", 0.2266, 0.0245, 0.2276], ["O", 0.2267, 0.8364, 0.6182], ["O", 0.8557, 0.5506, 0.7975], ["O", 0.5846, 0.1186, 0.366], ["Dy", 0.941, 0.2155, 0.7284], ["O", 0.54, 0.7832, 0.0548], ["Dy", 0.4849, 0.3784, 0.8684], ["Dy", 0.1375, 0.7843, 0.027], ["O", 0.5726, 0.458, 0.2384], ["O", 0.4458, 0.3063, 0.075], ["O", 0.4702, 0.998, 0.8899], ["O", 0.2282, 0.8234, 0.1823], ["O", 0.5727, 0.2102, 0.891], ["O", 0.5779, 0.8837, 0.3046], ["O", 0.8211, 0.5018, 0.4925], ["O", 0.7923, 0.0173, 0.99], ["Dy", 0.1933, 0.4401, 0.7017], ["Dy", 0.9922, 0.0908, 0.4255], ["O", 0.8431, 0.3035, 0.8652], ["O", 0.9551, 0.8581, 0.9804], ["O", 0.966, 0.4492, 0.2921], ["Hf", 0.9532, 0.0087, 0.0965], ["O", 0.734, 0.7763, 0.9075], ["Dy", 0.7032, 0.0164, 0.2392], ["Hf", 0.4561, 0.1349, 0.0197], ["O", 0.3042, 0.4209, 0.8751], ["Hf", 0.2419, 0.2881, 0.3638], ["O", 0.0707, 0.405, 0.0658], ["O", 0.0604, 0.2587, 0.3692], ["O", 0.8767, 0.2377, 0.5431], ["O", 0.4125, 0.3404, 0.3783], ["Dy", 0.4182, 0.836, 0.1975], ["O", 0.1325, 0.9911, 0.037], ["O", 0.638, 0.2483, 0.6213], ["Dy", 0.9047, 0.4616, 0.9658], ["O", 0.8432, 0.8842, 0.1894], ["Dy", 0.6591, 0.4301, 0.562], ["O", 0.8134, 0.0396, 0.403], ["O", 0.3295, 0.623, 0.4601], ["O", 0.8538, 0.1336, 0.1795], ["O", 0.1962, 0.0234, 0.7766], ["O", 0.2376, 0.5915, 0.0522], ["Dy", 0.6285, 0.7174, 0.3799], ["Dy", 0.8848, 0.6284, 0.6315], ["Dy", 0.9313, 0.8223, 0.35], ["Dy", 0.2124, 0.7777, 0.437], ["O", 0.7451, 0.5631, 0.0123], ["Dy", 0.8281, 0.7284, 0.0743], ["O", 0.0647, 0.6913, 0.3431], ["O", 0.0378, 0.0055, 0.2546], ["O", 0.2144, 0.3329, 0.5445], ["O", 0.8229, 0.3587, 0.1169], ["Hf", 0.8463, 0.9172, 0.8553], ["Dy", 0.6768, 0.5979, 0.8302], ["O", 0.513, 0.5453, 0.9446], ["Dy", 0.1, 0.5629, 0.2044], ["O", 0.2567, 0.458, 0.2682], ["O", 0.063, 0.1013, 0.5968]]}, "structure_after_r2scan": {"lattice_angstrom": [[11.405, -0.128, -0.044], [-0.128, 11.626, -0.023], [-0.044, -0.023, 11.514]], "sites_fractional": [["O", 0.9891, 0.6429, 0.0701], ["O", 0.6852, 0.9541, 0.7841], ["O", 0.209, 0.2255, 0.1964], ["O", 0.4942, 0.7579, 0.7988], ["O", 0.4663, 0.661, 0.2587], ["O", 0.5297, 0.808, 0.5375], ["Hf", 0.5787, 0.8606, 0.9077], ["Hf", 0.4101, 0.5188, 0.3471], ["Dy", 0.4597, 0.6403, 0.6152], ["O", 0.5469, 0.5486, 0.4666], ["Dy", 0.7637, 0.2031, 0.0087], ["O", 0.6499, 0.0262, 0.5698], ["O", 0.2927, 0.1849, 0.9565], ["Dy", 0.7766, 0.4659, 0.2781], ["Dy", 0.3381, 0.8968, 0.7559], ["O", 0.6979, 0.321, 0.3853], ["Dy", 0.0636, 0.9214, 0.6601], ["Hf", 0.716, 0.1692, 0.4818], ["O", 0.3057, 0.5887, 0.7125], ["O", 0.5502, 0.4767, 0.7195], ["Dy", 0.9798, 0.3982, 0.4774], ["Dy", 0.4806, 0.9807, 0.4609], ["Dy", 0.9926, 0.2808, 0.1803], ["O", 0.609, 0.1433, 0.1217], ["O", 0.7963, 0.774, 0.4663], ["O", 0.0005, 0.1646, 0.0125], ["Dy", 0.2589, 0.3735, 0.0631], ["O", 0.4089, 0.0554, 0.6386], ["O", 0.7373, 0.6503, 0.2364], ["O", 0.0332, 0.5015, 0.6284], ["Dy", 0.7078, 0.85, 0.6141], ["O", 0.2489, 0.1245, 0.4195], ["O", 0.6881, 0.659, 0.6493], ["O", 0.9634, 0.0413, 0.8041], ["Hf", 0.1406, 0.1151, 0.9107], ["O", 0.3338, 0.9087, 0.3621], ["Dy", 0.2368, 0.1537, 0.6185], ["O", 0.8951, 0.8237, 0.7043], ["O", 0.3982, 0.0216, 0.1362], ["Dy", 0.5738, 0.1038, 0.7287], ["O", 0.0477, 0.9003, 0.4731], ["O", 0.2566, 0.7911, 0.8877], ["O", 0.1256, 0.2527, 0.7749], ["Dy", 0.5788, 0.5942, 0.1133], ["Dy", 0.3402, 0.6221, 0.896], ["Dy", 0.5438, 0.275, 0.2568], ["Dy", 0.228, 0.023, 0.2298], ["O", 0.2291, 0.8341, 0.6162], ["O", 0.8497, 0.5499, 0.7954], ["O", 0.5829, 0.1193, 0.366], ["Dy", 0.944, 0.2141, 0.7283], ["O", 0.5441, 0.7842, 0.0566], ["Dy", 0.4823, 0.3773, 0.8707], ["Dy", 0.1374, 0.7848, 0.0271], ["O", 0.569, 0.4602, 0.2401], ["O", 0.4469, 0.3059, 0.0755], ["O", 0.4739, 0.9979, 0.8887], ["O", 0.2254, 0.8219, 0.1867], ["O", 0.5759, 0.212, 0.8921], ["O", 0.5781, 0.8829, 0.3094], ["O", 0.8207, 0.5045, 0.4902], ["O", 0.7897, 0.0138, 0.9906], ["Dy", 0.193, 0.4379, 0.7015], ["Dy", 0.9978, 0.0907, 0.4234], ["O", 0.848, 0.3019, 0.8653], ["O", 0.9556, 0.8578, 0.9823], ["O", 0.9664, 0.4513, 0.2907], ["Hf", 0.9538, 0.0084, 0.0985], ["O", 0.7354, 0.7757, 0.905], ["Dy", 0.7031, 0.0175, 0.2398], ["Hf", 0.4563, 0.1345, 0.0178], ["O", 0.3011, 0.4224, 0.8768], ["Hf", 0.2381, 0.2861, 0.3622], ["O", 0.0686, 0.4089, 0.0644], ["O", 0.0551, 0.2617, 0.3658], ["O", 0.879, 0.2423, 0.5448], ["O", 0.4112, 0.3378, 0.3782], ["Dy", 0.4186, 0.8362, 0.1979], ["O", 0.1341, 0.9908, 0.0382], ["O", 0.6374, 0.2494, 0.6202], ["Dy", 0.9015, 0.4627, 0.9651], ["O", 0.8391, 0.8851, 0.1887], ["Dy", 0.6573, 0.4309, 0.5634], ["O", 0.8142, 0.0453, 0.4016], ["O", 0.3282, 0.6219, 0.4583], ["O", 0.8558, 0.1339, 0.1795], ["O", 0.2008, 0.021, 0.7744], ["O", 0.2396, 0.5954, 0.054], ["Dy", 0.6283, 0.717, 0.3815], ["Dy", 0.8841, 0.6286, 0.6311], ["Dy", 0.9331, 0.8215, 0.3473], ["Dy", 0.214, 0.778, 0.4342], ["O", 0.7433, 0.5637, 0.0128], ["Dy", 0.8273, 0.7293, 0.0735], ["O", 0.0629, 0.6896, 0.3447], ["O", 0.037, 0.9981, 0.2562], ["O", 0.2111, 0.3326, 0.5435], ["O", 0.819, 0.359, 0.1156], ["Hf", 0.85, 0.9173, 0.856], ["Dy", 0.6724, 0.6004, 0.8299], ["O", 0.5116, 0.5441, 0.9452], ["Dy", 0.1021, 0.5652, 0.203], ["O", 0.2546, 0.4542, 0.2652], ["O", 0.0593, 0.0981, 0.5994]]}, "run_times": ["r²SCAN and HSE06 on the channel in our DFT code, 2 runs (3 to 12 atoms): 24 to 45 s each on 16 vCPUs (AMD EPYC, Intel Xeon).", "melt, quench and vibrations of the glass with PET-MAD, 6 runs (104 atoms): 1,430 to 1,929 s each on 4 vCPUs (AMD EPYC).", "r²SCAN relaxation of the glass in our DFT code, 6 runs (104 atoms): 166 to 786 s each on 16 vCPUs (AMD EPYC, Intel Xeon).", "levels of the glass in our DFT code, once with HSE06 and twice with dielectric-dependent PBE0, 6 runs (104 atoms): 301 to 602 s each on 16 vCPUs (AMD EPYC, Intel Xeon).", "melt and quench of the film with PET-MAD, 16 runs (129 atoms): 1,291 to 2,322 s each on 4 vCPUs (AMD EPYC, Intel Xeon).", "relaxation of the sheet on the film with PET-MAD and D3, 16 runs (165 atoms): 507 to 794 s each on 4 vCPUs (AMD EPYC).", "r²SCAN+rVV10 relaxation of the stack in our DFT code, 16 runs (165 atoms): 110 to 261 s each on 16 vCPUs (AMD EPYC, Intel Xeon)."]}